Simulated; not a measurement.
{"formula": "NaCuOsO5", "space_group": "C2/c", "property": "electric field gradients and quadrupole couplings", "method": {"name": "r²SCAN+U (U = 3 eV on Cu)", "program": "dft", "known_error": "These runs use the DFT code's usual PAW data, as the ground state did."}, "notes": ["The gradients are for atoms at rest. Vzz is the tensor's principal value of largest size. A coupling is the size of eQVzz/h, for the isotope's tabulated quadrupole moment Q (Stone, IAEA, INDC(NDS)-0833, 2021). A site's number counts its element's sites in the structure's order.", "Spin–orbit coupling is left out, which can move the gradients at and beside Os. In our tests it moved some heavy elements' by next to nothing, and Bi's in Bi₂Se₃ by over half.", "We haven't compared a gradient at Os with measurement, so the known error doesn't cover it.", "The remaining notes are on the crystal's structure and ground state.", "The ground state's two gaps alone don't show whether spin–orbit coupling has inverted the bands.", "r²SCAN+U puts Cu's and Ag's filled d levels too high, so such a compound's gap is typically 0.8 to 1.5 eV too narrow, and can close.", "With spin–orbit coupling a gap in r²SCAN+U is usually too narrow, unless the bands are inverted, so it needn't be nearer the real one than the gap without."], "caution": "Some of these results are doubtful; see the notes after them.", "structure": {"cell": {"a": 6.569, "b": 9.279, "c": 7.233, "beta": 113.28}, "sites": [["Na", "4e", 0, 0.3357, 0.25], ["Cu", "4e", 0, 0.6923, 0.25], ["Os", "4a", 0, 0, 0], ["O", "4e", 0, 0.0718, 0.25], ["O", "8f", 0.1096, 0.1757, 0.6114], ["O", "8f", 0.2172, 0.4369, 0.9303]], "relaxed_in": "r²SCAN+U (U = 3 eV on Cu)", "starting_structure": "a calculated one from the Alexandria database"}, "values": {"sites": {"Na": {"Vzz_1e21_V_per_m2": 1.5, "asymmetry": 0.78, "isotope": "23Na", "quadrupole_coupling_size_MHz": 3.78, "highest_NQR_line_MHz": 2.07}, "Cu": {"Vzz_1e21_V_per_m2": -4.5, "asymmetry": 0.52, "isotope": "63Cu", "quadrupole_coupling_size_MHz": 23.9, "highest_NQR_line_MHz": 12.5}, "Os": {"Vzz_1e21_V_per_m2": 38.2, "asymmetry": 0.2, "Vzz_axis": "towards a neighbouring O", "isotope": "189Os", "quadrupole_coupling_size_MHz": 793, "highest_NQR_line_MHz": 399}, "O1": {"Vzz_1e21_V_per_m2": 10.0, "asymmetry": 0.26, "isotope": "17O", "quadrupole_coupling_size_MHz": 6.21, "highest_NQR_line_MHz": 1.84}, "O2": {"Vzz_1e21_V_per_m2": -5.8, "asymmetry": 0.74, "isotope": "17O", "quadrupole_coupling_size_MHz": 3.59, "highest_NQR_line_MHz": 0.993}, "O3": {"Vzz_1e21_V_per_m2": 4.37, "asymmetry": 0.86, "isotope": "17O", "quadrupole_coupling_size_MHz": 2.7, "highest_NQR_line_MHz": 0.731}}}, "ground_state": {"method": "r²SCAN+U", "program": "dft", "energy_above_hull_meV_per_atom": 104, "magnetic_order": "none"}, "notes_on_the_results": {"notes": ["By Löwdin's projections in the DFT code, Os's d orbitals hold 5.45 electrons, and dxy + dx²−y² − (dxz + dyz)/2 − dz² is −0.04, with z along the axis of Vzz. These counts move charge from anions to cations, so they compare only between sites with like neighbours, and to about 0.03 electron. A positive imbalance makes Vzz more positive, but uneven p orbitals, which aren't counted, often outweigh it.", "Where the asymmetry is near 1, Vzz's sign and axis say little."]}, "run_times": {"this_property": ["r²SCAN+U single point with electric field gradients (16 atoms, 192 k-points): 1.7 min on 4 vCPUs (Intel Xeon).", "r²SCAN+U single point (16 atoms, 192 k-points): 16 s on 16 vCPUs (Intel Xeon).", "Together these used 11 vCPU-minutes."]}}